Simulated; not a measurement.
{"formula": "AgCu2SbS4", "space_group": "I-42m", "property": "point defect", "of": {"defect": "Sb on Cu's site"}, "method": {"name": "r²SCAN supercell at one k-point, searched from several starting structures in PBEsol, corrected for its size, and set against HSE06's band edges", "program": "VASP 6.6.1, with our DFT code for the band edges and the permittivity, and pydefect 0.10.1 for the correction", "known_error": "This sort of defect wasn't checked systematically, but donors' levels deeper than 0.1 eV were 0.4 eV from measured ones on average, and anion vacancies' 0.6 eV; formation energies were 0.5 eV off for Schottky and Frenkel pairs, nearly all in halides, and a like calculation of neutral oxygen vacancies was 0.8 eV off; those tests had no host whose gap r²SCAN closes."}, "notes": ["Charges from +4 to +2 were calculated, in a supercell of 48 atoms whose images lie 10.3 Å apart. There, at one mean-value k-point, away from Γ, VASP relaxed ten defect structures with PBEsol, and then, with r²SCAN, the best at each charge that the defect held. A relaxation stops, often at its first step in the second functional, once it is predicted to gain under 4 meV more in the first or 8 meV in the second, and that gain is counted. One that runs out of steps may have up to 50 meV left. The size correction (after Kumagai and Oba) uses a static permittivity of 14.9 to 19.5 by axis, from our DFT code's perturbation theory with r²SCAN. That functional gives this crystal next to no gap, so the permittivity is a rough one, from a coarse k-mesh that avoids the points of high symmetry.", "The values leave out spin–orbit coupling.", "The remaining notes are on the crystal's structure and ground state.", "r²SCAN puts Cu's and Ag's filled d levels too high, so such a compound's gap is typically 0.6 to 1.1 eV too narrow, and can close."], "caution": "Some of these results are doubtful; see the notes after them.", "structure": {"cell": {"a": 5.579, "c": 10.71}, "sites": [["Ag", "2a", 0, 0, 0], ["Cu", "4d", 0, 0.5, 0.25], ["Sb", "2b", 0, 0, 0.5], ["S", "8i", 0.2402, 0.2402, 0.3603]], "relaxed_in": "r²SCAN", "starting_structure": "a calculated one from the Alexandria database"}, "values": {"host_band_gap_eV": 0.71, "stable_charges": [2, 1], "further_charges_may_be_stable": true, "transition_levels": [{"charges": "+2/+1", "above_valence_band_eV": null, "below_conduction_band_eV": null}], "formation_energy_with_fermi_level_at_valence_band_top_eV": {"+2": 1.44, "+1": null}, "formation_energy_with_fermi_level_in_mid_gap_eV": 2.15, "growth_for_these_energies": {"favours_the_defect": "most", "chemical_potentials_from_elements_at_0_K_eV": {"Sb": -0.84, "Cu": -0.57}, "in_equilibrium_with": ["the phases into which the crystal would decompose, in its place", "solid AgS₂ (structure by analogy)", "solid Ag₃SbS₃ from the Materials Project", "solid Cu₉Sb₄S₁₂ (structure by analogy)", "solid CuS from our own calculations"]}}, "ground_state": {"method": "r²SCAN", "program": "our DFT code", "energy_above_hull_meV_per_atom": 18, "magnetic_order": "none"}, "notes_on_the_results": {"notes": ["Aligned by the mean electrostatic potential, HSE06's valence-band top lies 0.56 eV below r²SCAN's, and its conduction-band bottom 0.14 eV above r²SCAN's, whose gap is 0.00 eV with the supercell's settings. Since its bands meet or nearly do, r²SCAN's edges needn't be the same states as HSE06's, so whatever rests on them is rough. Unless it is said below, a deep level stays put while those edges move, so its depth changes by that edge's shift.", "The level (+2/+1) isn't settled: at a charge of +1, not every starting structure settled in the search for a distortion that traps its electron. It isn't known whether the defect can turn negative.", "At a charge of +2, it has 4 S at 2.57 to 2.68 Å, where Cu had 4 S at 2.30 Å, and lies 0.3 Å off the site.", "These energies put the crystal 18 meV per atom above its competing phases of other formulas, which is within the functional's error, so it is taken as level with them, which narrows the chemical potentials' range or fixes them.", "These further numbers aren't settled. With a calculated band mass of 0.098 free-electron masses, a hydrogen-like model would bind the electron at a charge of +1 by roughly 0.02 eV.", "Whether a charge more negative than +1 is stable isn't known, since that turns on an energy that this method can't give.", "These numbers aren't settled, and are only for information. With the Fermi level at the valence-band top, the formation energy came out at 2.13 eV or less at a charge of +1 and 2.84 eV or less at 0. A bound isn't a run's energy, but that of the next charge with a weakly bound carrier added.", "With so narrow a gap in r²SCAN the bands are far from parabolic, so the band mass is rough, and so is a shallow level's depth. Only the nearest neighbours are listed, so longer bonds may be left out."]}, "run_times": {"this_property": ["Our DFT code, r²SCAN single point (8 atoms, 75 k-points): 9 s on 4 vCPUs (AMD EPYC).", "Our DFT code, HSE06 single point with band energies, 2 runs (8 atoms, 5×5×5 k-mesh): 37 s (bands at 2 k-points) and 1.8 min (bands at 3 k-points) on 16 vCPUs (AMD EPYC).", "Our DFT code, HSE06 single point (8 atoms, 5×5×5 k-mesh): 39 s on 16 vCPUs (AMD EPYC).", "Our DFT code, r²SCAN single point with band energies (8 atoms, 147 k-points, bands at 4 k-points): 6 s on 4 vCPUs (AMD EPYC 9R45).", "Our DFT code, r²SCAN DFPT permittivity and Born charges with their ground state (8 atoms, 75 k-points): 9.4 min on 4 vCPUs (Intel Xeon 6975P-C).", "Our DFT code, r²SCAN DFPT Γ-point phonons with their ground state (8 atoms, 75 k-points): 47 min on 4 vCPUs (Intel Xeon Platinum 8259CL).", "pydefect, finite-size charge corrections, 11 runs: 2 s each on 4 vCPUs, summing to 22 s.", "Its runs, timed or not, include those on the perfect crystal, and any on an element, but not those behind its hull of competing phases."]}}